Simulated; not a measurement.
{"formula": "Na2UF8", "space_group": "I4/mmm", "property": "point defect", "of": {"defect": "Co on U's site"}, "method": {"name": "r²SCAN supercell at one k-point, searched from several starting structures in PBEsol, corrected for its size, and set against HSE06's band edges", "program": "VASP 6.6.1, with our DFT code for the band edges and the permittivity, and pydefect 0.10.1 for the correction", "known_error": "Twenty-nine levels of Ti to Cu, nearly all in tetrahedral semiconductors, were 0.2 eV from measured ones on average, but both in gaps of over 3.5 eV were 0.8 too high; formation energies were 0.5 eV off for Schottky and Frenkel pairs, nearly all in halides, and a like calculation of neutral oxygen vacancies was 0.8 eV off."}, "notes": ["Charges from +3 to −3 were calculated, in a supercell of 55 atoms whose images lie 10.1 Å apart. There, at one mean-value k-point, away from Γ, VASP relaxed 32 defect structures with PBEsol, and then, with r²SCAN, the best at each charge that the defect held. A relaxation stops, often at its first step in the second functional, once it is predicted to gain under 4 meV more in the first or 8 meV in the second, and that gain is counted. One that runs out of steps may have up to 50 meV left. The size correction (after Kumagai and Oba) uses a static permittivity of 4.5 to 6.3 by axis.", "The band edges are HSE06's, by our DFT code, 4.7 eV apart. Aligned by the mean electrostatic potential, HSE06's valence-band top lies 1.05 eV below r²SCAN's, and its conduction-band bottom 0.40 eV above r²SCAN's, whose gap is 3.22 eV with the supercell's settings. These values leave out spin–orbit coupling, which narrows the ground state's gap by 0.18 eV. Unless it is said below, a deep level stays put while those edges move, so its depth changes by that edge's shift.", "Only the nearest neighbours are listed, so longer bonds may be left out.", "The remaining notes are on the crystal's structure and ground state.", "In our tests against measurement, r²SCAN bound uranium's fluorides and chlorides too strongly, by 0.06 to 0.24 eV per atom, and most at its highest valences.", "Where empty 5f levels set the gap, that in r²SCAN can be far narrower than a hybrid functional's, and we haven't tested it against measurement.", "With spin–orbit coupling a gap in r²SCAN is usually too narrow, so it needn't be nearer the real one than the gap without."], "caution": "Some of these results are doubtful; see the notes after them.", "structure": {"cell": {"a": 5.497, "c": 10.466}, "sites": [["Na", "4d", 0, 0.5, 0.25], ["U", "2a", 0, 0, 0], ["F", "16m", 0.2215, 0.2215, 0.1182]], "relaxed_in": "r²SCAN", "starting_structure": "a calculated one from the Materials Project"}, "values": {"stable_charges": null, "transition_levels": null}, "ground_state": {"method": "r²SCAN", "program": "our DFT code", "energy_above_hull_meV_per_atom": 0, "magnetic_order": "none"}, "notes_on_the_results": {"notes": ["The defect's levels aren't settled, since at a charge of +2 and −3 a run didn't finish or didn't settle, and at a charge of +3, −1 and −2 the whole cell rearranged. Started from the same rearrangement, the perfect supercell gains nothing that matters in PBEsol, so the rearrangement is the defect's own, and reaches too far for this cell.", "The study goes on without counting those runs of the defect, so none of the numbers below is settled. That leaves no calculated state at a charge of +3, −2 and −3, though one there may be stable. It may lie far lower, so any formation energy below may be far too high, and any charge beyond those that were calculated is a guess. As the Fermi level rises through the gap, the defect's charge goes from +2 to +1, then 0. (+2/+1) lies 1.13 eV above the valence-band top and 3.53 eV below the conduction-band bottom. (+1/0) lies 1.32 eV above the valence-band top and 3.34 eV below the conduction-band bottom.", "At a charge of 0, with one unpaired electron and 72% of the atoms' spin on one Co and two F, it has 6 F at 1.78 to 1.81 Å, where U had 8 F at 2.12 Å (of which 2 F are now 3.07 to 3.12 Å away), and 4 F atoms have moved 1.0 to 1.3 Å off their sites. At a charge of +1, with four unpaired electrons and 73% of the atoms' spin on one Co and two F, it has 6 F at 1.76 Å, where U had 8 F at 2.12 Å (of which 2 F are now 3.04 to 3.07 Å away), and 3 F atoms have moved 1.1 to 1.4 Å off their sites. At a charge of +2, with one unpaired electron and 64% of the atoms' spin on one Co, it has 6 F at 1.77 to 1.82 Å, where U had 8 F at 2.12 Å (of which 2 F are now 3.03 Å away), and 2 F atoms have moved 1.8 Å off their sites, and two F have formed a bond of 1.62 Å.", "Formation energy, not settled: 3.76 eV with the Fermi level in mid-gap (1.30 eV at the valence-band top and 3.76 eV at the conduction-band bottom), under the conditions of growth that favour the defect most, with chemical potentials, counted from the elements at 0 K, of −5.59 eV for Co and −18.06 eV for U, in equilibrium with F₂ gas at 1000 K and 1 bar, solid Na₃CoF₆ from the Materials Project and solid NaCoF₄ (structure by analogy).", "At a charge of +3, +2, +1, 0, −1, −2 and −3 at least one starting structure didn't settle, or rearranged the whole cell, and is left out. Where Co has a partly filled d or f shell, its levels are less sure, since r²SCAN misplaces such a shell. Much of the conduction-band bottom lies on U, whose 5f levels r²SCAN misplaces, so the defect's levels are less sure than usual.", "These further numbers aren't settled. States at a charge of +3 and −2 aren't counted, since the whole cell rearranged. If they are counted, then by r²SCAN's own states, at +3, +2, +1, 0, −1 and −2, (+3/+2) lies 0.20 eV above the valence-band top, and (0/−2) lies 1.62 eV below the conduction-band bottom."]}, "run_times": {"this_property": ["Our DFT code, r²SCAN single point (11 atoms, 75 k-points): 13 s on 4 vCPUs (Intel Xeon).", "Our DFT code, HSE06 single point with band energies (11 atoms, 32 k-points, bands at 1 k-point): 14 s on 16 vCPUs (AMD EPYC).", "Our DFT code, r²SCAN single point with band energies (11 atoms, 147 k-points, bands at 4 k-points): 9 s on 4 vCPUs (Intel Xeon).", "Our DFT code, r²SCAN DFPT Γ-point phonons, permittivity and Born charges with their ground state (11 atoms, 75 k-points): 88 s on 16 vCPUs (AMD EPYC).", "pydefect, finite-size charge corrections, 31 runs: 2 to 4 s each on 4 vCPUs, summing to 77 s.", "Its runs, timed or not, include those on the perfect crystal, and any on an element, but not those behind its hull of competing phases."]}}